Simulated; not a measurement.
{"formula": "Tl2FeSbO6", "space_group": "P1", "property": "magnetic ground state among collinear orders", "method": {"name": "r²SCAN+U (U = 2.5 eV on Fe)", "program": "dft", "known_error": "On oxides and halides with a U in our tests, it told rightly whether a magnet has a net moment or is an antiferromagnet in 158 of 184, missed measured ordered moments by 0.3 μB on average, and gave an order to 10 of 11 that really have none. Its competing phases and elements may have used any of our builds. Put on one zero, their energies agreed within 0.13 meV per atom in nine of ten, but about one magnetic run in fifty ended in another state."}, "notes": ["The moments are spins alone, and a site's is that within a sphere whose radius is about 0.4 of its atom's shortest bond.", "A label such as Tl2 counts that element's sites, in the structure's order.", "The values with spin–orbit coupling rest on a further run, with no atom moved and the spins started along c. All the others leave it out."], "caution": "Some of these results are doubtful; see the notes after them.", "structure": {"cell": {"a": 5.546, "b": 5.582, "c": 5.728, "alpha": 91.78, "beta": 117.88, "gamma": 119.11}, "sites": [["Tl", "1a", 0, 0, 0], ["Tl", "1a", 0.0343, 0.516, 0.5455], ["Fe", "1a", 0.5538, 0.7789, 0.3283], ["Sb", "1a", 0.5665, 0.2855, 0.849], ["O", "1a", 0.0416, 0.4093, 0.1085], ["O", "1a", 0.0915, 0.1371, 0.6326], ["O", "1a", 0.4749, 0.0724, 0.1095], ["O", "1a", 0.5013, 0.9539, 0.6248], ["O", "1a", 0.68, 0.5463, 0.6356], ["O", "1a", 0.6975, 0.6445, 0.1112]], "relaxed_in": "r²SCAN+U (U = 2.5 eV on Fe)", "starting_structure": "a calculated one from the Alexandria database"}, "values": {"magnetic_order": "antiferromagnetic", "kind_of_order_is_decided_in_this_method": true, "net_moment_μB_per_formula_unit": 0.0, "site_moments_μB": {"Tl2": [0.07, -0.07], "Fe": [3.45, -3.45], "O2": [0.06, -0.06], "O5": [0.05, -0.05]}, "with_spin_orbit": {"sizes_of_spin_moments_μB": {"Fe": 3.44}}, "without_it_on_the_same_k_points": {"sizes_of_spin_moments_μB": {"Fe": 3.45}}, "list_of_orders": [{"order": "the ground state's order (spins opposed in none of the Fe–Fe pairs at 5.55 Å, all at 5.58 Å, half at 5.73 Å and all at 5.82 Å)", "energy_meV_per_magnetic_atom": -7.6}, {"order": "spins opposed in all of the Fe–Fe pairs at 5.55 Å, all at 5.58 Å, all at 5.73 Å and none at 5.82 Å", "energy_meV_per_magnetic_atom": -6.5}, {"order": "spins opposed in none of the Fe–Fe pairs at 5.55 Å, none at 5.58 Å, all at 5.73 Å and all at 5.82 Å", "energy_meV_per_magnetic_atom": -4.7}, {"order": "spins opposed in all of the Fe–Fe pairs at 5.55 Å, none at 5.58 Å, half at 5.73 Å and none at 5.82 Å", "energy_meV_per_magnetic_atom": -4.5}, {"order": "parallel spins", "energy_meV_per_magnetic_atom": 0}]}, "ground_state": {"method": "r²SCAN+U", "program": "dft", "energy_above_hull_meV_per_atom": 178}, "notes_on_the_results": {"notes": ["By their coarse meshes of k-points, the list's energies can be several meV off.", "Spins are parallel out to 5.55 Å, and opposed in all of the Fe–Fe pairs at 5.58 Å and in all at 5.64 Å. The spins form alternating (0 1 −1) layers, 4.1 Å apart.", "This is the lowest state found from nine collinear starts. The list's distances and energies, per Fe, are from rougher runs with fewer k-points, on the structure relaxed from parallel spins. With the full k-points, and relaxed only where that promised a gain, this state lies 8.7 meV per Fe below parallel spins. Relaxing this order promised next to no gain, so its structure is the one to which the parallel start relaxed. The list leaves out further states, from −4.2 up.", "The electrons with a U may settle in several states, and this is the lowest that a search found in this cell.", "The crystal comes out as a metal with its U, which suits insulators: a U favours moments, and an order of charges or orbitals that would open a gap can be missed."]}}